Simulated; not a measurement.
{"formula": "FeP2", "space_group": "Pnnm", "property": "point defect", "of": {"defect": "As on P's site"}, "method": {"name": "r²SCAN supercell at one k-point, searched from several starting structures in PBEsol, corrected for its size, and set against HSE06's band edges", "program": "VASP 6.6.1, with our DFT code for the band edges and the permittivity, and pydefect 0.10.1 for the correction"}, "notes": ["Charges from +2 to −2 were calculated, in a supercell of 72 atoms whose images lie 9.9 Å apart. There, at one mean-value k-point, away from Γ, VASP relaxed 16 defect structures with PBEsol, and then, with r²SCAN, the best at each charge that the defect held. A relaxation stops, often at its first step in the second functional, once it is predicted to gain under 4 meV more in the first or 8 meV in the second, and that gain is counted. One that runs out of steps may have up to 50 meV left. The size correction (after Kumagai and Oba) uses a static permittivity of 27 to 37 by axis.", "An electron that might trap itself beside it wasn't sought. Only the nearest neighbours are listed, so longer bonds may be left out."], "caution": "Some of these results are doubtful; see the notes after them.", "values": {"stable_charges": null, "transition_levels": null, "formation_energy_with_fermi_level_at_valence_band_top_eV": null, "formation_energy_with_fermi_level_in_mid_gap_eV": null}, "structure": {"cell": {"a": 4.928, "b": 5.633, "c": 2.718}, "sites": [["Fe", "2a", 0, 0, 0], ["P", "4g", 0.1713, 0.3692, 0]], "relaxed_in": "r²SCAN", "starting_structure": "a calculated one from the Materials Project"}, "ground_state": {"method": "r²SCAN", "program": "our DFT code", "energy_above_hull_meV_per_atom": 0, "magnetic_order": "none"}, "notes_on_the_results": {"notes": ["The band edges are HSE06's, by our DFT code, 1.6 eV apart. Aligned by the mean electrostatic potential, HSE06's valence-band top lies 0.52 eV below r²SCAN's, and its conduction-band bottom 0.40 eV above r²SCAN's, whose gap is 0.65 eV with the supercell's settings. Unless it is said below, a deep level stays put while those edges move, so its depth changes by that edge's shift.", "The defect's levels aren't settled, since not every starting structure settled in the search for a distortion that traps a hole there.", "What follows is what came out all the same, and none of it is settled. The states that are counted give no level in the gap.", "At a charge of 0, it has 3 Fe at 2.31 Å and 3 P at 2.31 to 2.74 Å, where P had 3 Fe at 2.24 Å and 3 P at 2.24 to 2.72 Å.", "Formation energy, not settled: 0.20 eV with the Fermi level in mid-gap (0.20 eV at the valence-band top and 0.20 eV at the conduction-band bottom), under the conditions of growth that favour the defect most, with chemical potentials, counted from the elements at 0 K, of 0.00 eV for As and −0.40 eV for P, in equilibrium with elemental As and solid FeP from the Materials Project.", "Not every starting structure settled in the search for a distortion that traps a hole at a charge of 0, so a lower state at a charge of +1 may have been missed.", "The remaining notes are on the crystal's structure and ground state.", "At its size, the gap in r²SCAN is typically 20 to 40% too narrow, by our tests, and can be under half the real one."], "on_the_method": {"known_error": "This sort of defect wasn't checked systematically, but donors' levels deeper than 0.1 eV were 0.4 eV from measured ones on average, and anion vacancies' 0.6 eV; formation energies were 0.5 eV off for Schottky and Frenkel pairs, nearly all in halides, and a like calculation of neutral oxygen vacancies was 0.8 eV off."}}, "run_times": {"this_property": ["Our DFT code, r²SCAN single point (6 atoms, 108 k-points): 5 s on 4 vCPUs (AMD EPYC).", "Our DFT code, HSE06 single point with band energies (6 atoms, 250 k-points, bands at 5 k-points): 66 s on 16 vCPUs (AMD EPYC).", "Our DFT code, r²SCAN single point with band energies (6 atoms, 270 k-points, bands at 4 k-points): 5 s on 4 vCPUs (AMD EPYC).", "Our DFT code, r²SCAN DFPT Γ-point phonons, permittivity and Born charges with their ground state (6 atoms, 320 k-points, further k-points of its own for the field's response): 24 s on 16 vCPUs (AMD EPYC).", "pydefect, finite-size charge corrections, 22 runs: 2 to 3 s each on 4 vCPUs (AMD EPYC), summing to 45 s.", "Its runs, timed or not, include those on the perfect crystal, and any on an element, but not those behind its hull of competing phases."]}}